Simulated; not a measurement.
{"formula": "Zn(IO3)2·2H2O", "space_group": "P-1", "property": "point defect", "of": {"defect": "O vacancy", "site": ["O", "2i", 0.309, 0.2415, 0.9856]}, "method": {"name": "r²SCAN+rVV10 supercell at one k-point, searched from several starting structures in PBEsol, corrected for its size, and set against HSE06's band edges", "program": "VASP 6.6.1, with our DFT code for the band edges and the permittivity, and pydefect 0.10.1 for the correction", "known_error": "Seven anion vacancies' levels were 0.6 eV from measured ones on average; formation energies were 0.5 eV off for Schottky and Frenkel pairs, nearly all in halides, and a like calculation of neutral oxygen vacancies was 0.8 eV off."}, "notes": ["Charges from +2 to 0 were calculated, in a supercell of 120 atoms whose images lie 11.3 Å apart. There, at one mean-value k-point, away from Γ, VASP relaxed ten defect structures with PBEsol, and then, with r²SCAN+rVV10, the best at each charge that the defect held. A relaxation stops, often at its first step in the second functional, once it is predicted to gain under 4 meV more in the first or 8 meV in the second, and that gain is counted. One that runs out of steps may have up to 50 meV left. The size correction (after Kumagai and Oba) uses a static permittivity of 6.3 to 10.5 by axis. Of three sites it is on the one that is lowest at a charge of +2, by 0.36 and 0.61 eV in PBEsol. Its other charges were started only there, and on another site its levels may differ. Of the eight sites that O has, only three were calculated.", "Only the nearest neighbours are listed, so longer bonds may be left out.", "The remaining notes are on the crystal's structure and ground state.", "The gap in r²SCAN+rVV10 is typically 20 to 30% too narrow, by our tests."], "caution": "Some of these results are doubtful; see the notes after them.", "structure": {"cell": {"a": 4.785, "b": 6.584, "c": 10.859, "alpha": 99.3, "beta": 90.8, "gamma": 93.54}, "sites": [["Zn", "1a", 0, 0, 0], ["Zn", "1b", 0, 0, 0.5], ["H", "2i", 0.2342, 0.3749, 0.0192], ["H", "2i", 0.3057, 0.3483, 0.5516], ["H", "2i", 0.4628, 0.2287, 0.0455], ["H", "2i", 0.4575, 0.2042, 0.4439], ["I", "2i", 0.0987, 0.7038, 0.7284], ["I", "2i", 0.3694, 0.7767, 0.2278], ["O", "2i", 0.1476, 0.5664, 0.142], ["O", "2i", 0.2011, 0.7889, 0.3771], ["O", "2i", 0.2048, 0.9875, 0.1689], ["O", "2i", 0.2357, 0.8002, 0.8858], ["O", "2i", 0.2571, 0.9039, 0.6453], ["O", "2i", 0.2737, 0.2396, 0.4774], ["O", "2i", 0.309, 0.2415, 0.9856], ["O", "2i", 0.3571, 0.5184, 0.6825]], "relaxed_in": "r²SCAN+rVV10", "starting_structure": "a calculated one from the Materials Project"}, "values": {"stable_charges": null, "transition_levels": null, "formation_energy_with_fermi_level_at_valence_band_top_eV": null, "formation_energy_with_fermi_level_in_mid_gap_eV": null}, "ground_state": {"method": "r²SCAN+rVV10", "program": "our DFT code", "energy_above_hull_meV_per_atom": 0, "magnetic_order": "none"}, "notes_on_the_results": {"notes": ["The band edges are HSE06's, by our DFT code, 4.8 eV apart. Aligned by the mean electrostatic potential, HSE06's valence-band top lies 0.72 eV below r²SCAN+rVV10's, and its conduction-band bottom 0.37 eV above r²SCAN+rVV10's, whose gap is 3.68 eV with the supercell's settings. These values leave out spin–orbit coupling, which narrows the ground state's gap by 0.03 eV. Unless it is said below, a deep level stays put while those edges move, so its depth changes by that edge's shift.", "The defect's levels aren't settled, since at a charge of +1 a run didn't finish or didn't settle.", "The study goes on without counting those runs of the defect, so none of the numbers below is settled. The perfect crystal itself may gain by the distortion that one of the defect's states sets off. As the Fermi level rises through the gap, the defect's charge goes from +2 to 0. (+2/0) lies 2.63 eV above the valence-band top and 2.14 eV below the conduction-band bottom. It takes more than one electron at once (negative U), and there the charge +1 lies 0.27 eV higher.", "At a charge of +2, one H atom nearby moves 1.5 Å away from the site, and then has 1 O at 1.03 Å, while one other H atom moves 1.0 Å away from the site. At a charge of 0, one H atom nearby moves 1.3 Å away from the site, and then has 1 O at 0.99 Å, while one other H atom moves 1.1 Å away from the site.", "Formation energy, not settled: 2.74 eV with the Fermi level in mid-gap (−2.03 eV at the valence-band top and 3.23 eV at the conduction-band bottom), with a chemical potential, counted from the element at 0 K, of −0.16 eV for O, in equilibrium with I₂ gas at 1000 K and 1 bar, solid H₂O from the Materials Project and solid ZnO from the Materials Project. By these energies the crystal can't form from H₂, I₂ and O₂ at 1000 K and 1 bar (−0.71 eV for H, −1.06 eV for I and −1.10 eV for O), so the growth that needs the least of those gases is taken, whether or not it is the best. Where the energy is below zero, the defect would form until it had moved the Fermi level.", "At a charge of +1 the defect can capture an electron from the conduction-band bottom, which frees 2.41 eV. Its luminescence isn't settled, since its levels aren't, so these numbers are only for information. The atoms then move, by 4.6 amu^½ Å in mass-weighted distance, and give 0.97 eV to phonons, so the emission peaks at 1.45 eV. Of that relaxation, 0.15 eV is the correction for the cell's size, mostly for the ions' polarisation beyond it. The motion and its forces are only those within the cell. By the forces that set off that motion, the phonons' mean energy is 77 meV, and so the Huang–Rhys factor is 13. That makes the band 0.64 eV wide at half its height in the cold, and 0.68 eV at 300 K. The two states' parabolas cross 0.54 eV up, which is the classical barrier to capture without light. Any error in HSE06's gap passes into these energies. This capture is at the level (+1/0), 2.35 eV above the valence-band top and 2.41 eV below the conduction-band bottom. That isn't among the levels above, since the state at a charge of +1 misses being stable by 0.27 eV where it comes nearest. In that state, with one unpaired electron and 50% of the atoms' spin on one I, one H atom nearby moves 1.5 Å away from the site, and then has 1 O at 0.99 Å, while one other H atom moves 1.1 Å away from the site.", "At a charge of +1 at least one starting structure didn't settle, or rearranged the whole cell, and is left out. No run was made at a negative charge, since the search stops where PBEsol shows no level of the defect's own for more electrons, so such a state isn't ruled out."]}, "run_times": {"this_property": ["Our DFT code, r²SCAN single point, 2 runs (30 atoms): 7 s (32 k-points) and 20 s (120 k-points) on 16 vCPUs (AMD EPYC).", "Our DFT code, r²SCAN single point with band energies, 2 runs (30 atoms, 32 k-points): 12 s (bands at 22 k-points) and 22 s (bands at 134 k-points) on 16 vCPUs (AMD EPYC).", "Our DFT code, HSE06 single point with band energies (30 atoms, 18 k-points, bands at 4 k-points): 2.4 min on 16 vCPUs (Intel Xeon).", "Our DFT code, r²SCAN single point with band energies (30 atoms, 64 k-points, bands at 4 k-points): 16 s on 16 vCPUs (Intel Xeon).", "Our DFT code, r²SCAN DFPT Γ-point phonons, permittivity and Born charges with their ground state (30 atoms, 32 k-points, further k-points of its own for the field's response): 85 s on 16 vCPUs (Intel Xeon).", "pydefect, finite-size charge corrections, 8 runs: 2 to 3 s each on 4 vCPUs (AMD EPYC), summing to 19 s.", "Its runs, timed or not, include those on the perfect crystal, and any on an element, but not those behind its hull of competing phases."]}}